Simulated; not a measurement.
{"material": "amorphous SiO₂/largely crystalline HfO₂ with an oxide layer of Po, at 3.6×10¹⁴ cations/cm²", "family": "thinner and thicker dipole layers between amorphous silica and largely crystalline hafnia", "design": {"dopant": "Po", "codopant": null, "share": 50, "cations": 4}, "added_cations_1e14_per_cm2": {"Po": 3.63}, "method": "Learned potentials made this structure. NEP89 quenched the two films, and PET-MAD relaxed them, and then, with every mass set to 25 u, melted the middle of the stack at 5000 K, held it at 3200 K for 4.5 ps, cooled it to 1400 K in 9 ps and then to 100 K, and relaxed it. r²SCAN at 500 eV (PAW, Γ point, dipole correction) then relaxed it for up to 12 steps, towards 0.12 eV/Å. Atoms tagged 0 stayed where the potentials put them, and those tagged 2 moved as one body. The undoped stacks' and crystalline oxides' values were calculated beforehand in the DFT code, with the same PAW files. A threshold shift is the vacuum step of a blank, which is the same stack with a layer of HfO₂, less this stack's. The blank's layer has as many cations as this one. What HSE06 adds to the blank is taken from a blank with eight. No cell was tested for whether bonds still join the silica to the hafnia.", "check_against_measurements": "At this dose the method failed its check. With La, Al and Y, mean shifts from the blank were 0.165 V off, where predicting no shift gives 0.166, though the three came out in the measured order. From the stack with no layer, which wasn't the check's zero, they were 0.05 V off. The measured values were interpolated or scaled from other doses, and the other elements and quantities are unchecked at this one. No measured shift was compared for Po.", "limits": "There is no silicon channel, gate metal or fixed charge, and the layer was put at the interface by hand. The potentials have no explicit long-range electrostatics. PET-MAD's energies favour large dipoles more than r²SCAN's do, so it probably exaggerates differences between layers. The slab's free faces can set its gap. The melt's height is fixed by an assumed volume for each oxide, which the added thickness mostly repeats.", "note": "This is one small glass. Its step scatters from glass to glass by 0.6 to 1.2 V, depending on the layer, so only the mean of many is a prediction. A state's shares are as the DFT code divides it among the atoms, and another division would give other shares.", "zero_of_the_shifts": "The blank only adds HfO₂ to HfO₂, which should shift nothing, yet its vacuum step lies 0.21 ± 0.05 V from that of the stack with no layer, for an unknown cause. So the zero of these shifts is unsure by about that much, and those from the blank were mostly more negative than the measured ones.", "threshold_shift_of_all_cells_V": {"mean": -0.795, "standard_error": 0.072, "cells": 125, "mean_from_the_stack_with_no_layer": -0.567}, "r2SCAN": {"vacuum_step_hafnia_less_silica_eV": -1.058, "slab_gap_eV": 3.956, "highest_filled_state_shares": {"O": 0.96, "Si": 0.0, "Hf": 0.04, "Po": 0.0}, "lowest_empty_state_shares": {"O": 0.49, "Si": 0.01, "Hf": 0.11, "Po": 0.38}, "threshold_shift_V": 0.365, "largest_force_left_eV_per_angstrom": 0.096, "dopants": {"Po": {"effective_coordination_number": 3.93, "oxygen_bond_angstrom": 2.095, "share_of_its_oxygens_on_Si": 0.33, "share_of_its_oxygens_on_Hf": 0.73}}, "Si_O_Si_bridges": 41, "oxygens_on_one_Si": 15, "O_O_bonds": 0}, "structure_from_the_learned_potentials": {"cell_angstrom": [10.5, 10.5, 28.0], "elements": "O Si O O Si O O O O O O O Si Si O O Si Si O O Si O O O O O O Si Si O Si Si O Si Si Si O Si O O O Si Si O O O O O Si Si O O Si Si O O O O O O Si O O O O Si O O O O Si O O O O Hf O O Hf O O O O O O O Hf O O O O O O Hf O O O O Hf O O O Hf Hf O O Hf Hf O O O O O O O O Hf O Hf O Hf Hf O Hf O Hf O Hf O Hf Hf O Hf O O Hf O Hf Hf O O Hf O Hf O O Po Po Po O O O O O Po O", "tags": "111010100010011100000100100111111011000101011111000100100001010010110010122222112211112221212122112212111122211111121222122221212111212122211211111111111111", "positions_angstrom": [[2.56, 5.773, 10.093], [8.459, 2.446, 18.696], [0.289, 1.325, 10.021], [10.174, 3.996, 5.322], [4.364, 2.138, 11.033], [6.128, 1.006, 5.8], [5.647, 1.542, 10.279], [4.032, 7.667, 8.424], [0.287, 7.834, 7.638], [8.171, 8.088, 7.988], [4.689, 9.262, 10.445], [9.475, 1.37, 5.714], [5.433, 10.312, 6.694], [3.034, 4.324, 9.588], [9.661, 8.789, 9.964], [10.313, 9.534, 12.398], [9.619, 8.668, 8.388], [2.504, 10.096, 6.956], [2.319, 4.42, 5.701], [2.261, 8.677, 6.154], [0.765, 8.012, 6.094], [7.021, 6.752, 10.135], [1.303, 0.606, 6.583], [10.314, 9.224, 5.483], [8.512, 7.657, 12.112], [5.412, 8.695, 6.377], [7.575, 3.194, 5.624], [1.98, 6.81, 11.188], [5.134, 9.08, 12.032], [4.187, 3.697, 10.55], [7.181, 6.793, 11.759], [9.354, 2.12, 10.297], [9.646, 3.727, 9.921], [4.936, 7.294, 7.119], [7.537, 4.295, 13.876], [1.575, 2.068, 10.648], [6.409, 2.52, 7.926], [6.594, 1.3, 8.988], [6.242, 6.45, 7.566], [1.738, 3.39, 9.736], [8.523, 5.543, 8.546], [9.849, 8.324, 11.482], [10.264, 0.127, 6.367], [8.121, 1.383, 9.52], [3.013, 1.317, 10.575], [8.618, 0.448, 14.32], [7.328, 5.432, 12.661], [5.88, 7.612, 12.268], [9.132, 2.937, 6.031], [0.816, 5.0, 5.954], [6.099, 10.469, 8.177], [2.407, 8.226, 10.57], [6.217, 2.586, 6.301], [9.75, 4.507, 8.42], [1.381, 3.351, 17.564], [9.269, 3.171, 7.635], [0.504, 5.069, 7.552], [4.152, 6.164, 6.243], [0.719, 6.55, 5.39], [2.285, 6.295, 12.697], [3.755, 4.588, 6.474], [7.952, 7.498, 16.743], [2.544, 9.824, 8.548], [3.454, 4.271, 8.037], [0.338, 7.003, 11.309], [7.463, 6.754, 8.559], [4.392, 2.036, 12.666], [9.168, 1.854, 11.884], [3.888, 0.28, 6.554], [4.923, 3.544, 5.975], [3.454, 8.792, 9.482], [9.679, 10.195, 7.83], [0.444, 1.892, 15.153], [2.806, 2.454, 20.658], [0.08, 2.445, 20.852], [4.21, 7.695, 21.148], [2.838, 0.696, 22.609], [8.09, 0.697, 22.609], [10.424, 0.718, 16.932], [1.811, 0.337, 13.434], [0.074, 5.942, 20.857], [8.084, 4.196, 22.623], [3.577, 9.406, 16.822], [6.914, 2.421, 18.226], [6.228, 1.624, 15.687], [6.614, 5.025, 17.833], [9.457, 4.192, 21.148], [2.834, 4.194, 22.618], [0.4, 0.69, 22.667], [4.229, 2.479, 16.963], [2.798, 5.939, 20.661], [6.319, 10.142, 18.051], [8.048, 5.94, 20.662], [5.026, 6.23, 18.474], [8.057, 2.456, 20.662], [0.081, 9.44, 20.849], [9.078, 4.385, 14.493], [1.493, 0.654, 18.141], [1.548, 2.444, 22.24], [8.087, 7.693, 22.613], [1.284, 8.067, 17.897], [5.646, 7.7, 22.678], [2.598, 9.355, 18.549], [6.812, 0.978, 13.875], [1.276, 2.443, 12.247], [3.67, 0.598, 15.068], [4.21, 4.196, 21.147], [6.799, 2.448, 22.245], [5.327, 9.444, 20.856], [6.68, 7.348, 18.927], [9.327, 7.62, 18.997], [9.176, 0.97, 19.012], [9.862, 5.711, 17.067], [4.106, 4.297, 18.945], [7.144, 2.839, 13.317], [0.396, 7.693, 22.673], [4.974, 0.388, 16.885], [5.65, 0.696, 22.67], [9.462, 7.691, 21.145], [5.643, 4.196, 22.676], [8.303, 5.924, 18.466], [4.216, 0.698, 21.144], [2.835, 7.693, 22.615], [6.794, 5.945, 22.248], [5.331, 2.449, 20.855], [6.033, 3.369, 16.749], [5.324, 5.948, 20.862], [10.267, 7.875, 16.709], [2.805, 9.443, 20.66], [10.474, 3.908, 16.288], [10.201, 0.85, 13.256], [5.988, 9.516, 15.392], [1.547, 9.44, 22.24], [3.949, 7.792, 19.075], [8.057, 9.443, 20.66], [2.909, 2.556, 18.504], [0.393, 4.192, 22.674], [9.467, 0.692, 21.142], [6.797, 9.445, 22.242], [3.942, 0.701, 18.888], [9.226, 9.607, 17.21], [1.543, 5.94, 22.244], [4.948, 6.844, 16.566], [7.787, 9.068, 18.582], [0.256, 7.229, 14.81], [9.204, 2.467, 17.084], [2.667, 2.148, 13.977], [2.628, 9.31, 14.712], [6.408, 7.546, 15.356], [6.534, 4.572, 15.146], [9.018, 4.013, 19.048], [3.862, 8.998, 13.0], [0.71, 9.685, 15.753], [6.181, 10.227, 12.456], [0.376, 5.676, 13.544], [1.344, 4.526, 14.889]]}, "structure_after_r2SCAN": {"cell_angstrom": [10.5, 10.5, 28.0], "elements": "O Si O O Si O O O O O O O Si Si O O Si Si O O Si O O O O O O Si Si O Si Si O Si Si Si O Si O O O Si Si O O O O O Si Si O O Si Si O O O O O O Si O O O O Si O O O O Si O O O O Hf O O Hf O O O O O O O Hf O O O O O O Hf O O O O Hf O O O Hf Hf O O Hf Hf O O O O O O O O Hf O Hf O Hf Hf O Hf O Hf O Hf O Hf Hf O Hf O O Hf O Hf Hf O O Hf O Hf O O Po Po Po O O O O O Po O", "tags": "111010100010011100000100100111111011000101011111000100100001010010110010122222112211112221212122112212111122211111121222122221212111212122211211111111111111", "positions_angstrom": [[2.456, 5.746, 10.042], [8.214, 2.495, 18.341], [0.268, 1.313, 10.03], [10.174, 3.996, 5.322], [4.33, 2.148, 10.997], [6.128, 1.006, 5.8], [5.628, 1.576, 10.256], [4.032, 7.667, 8.424], [0.287, 7.834, 7.638], [8.171, 8.088, 7.988], [4.672, 9.293, 10.374], [9.475, 1.37, 5.714], [5.433, 10.312, 6.694], [2.976, 4.313, 9.55], [9.612, 8.82, 9.963], [10.237, 9.449, 12.419], [9.619, 8.668, 8.388], [2.504, 10.096, 6.956], [2.319, 4.42, 5.701], [2.261, 8.677, 6.154], [0.765, 8.012, 6.094], [6.94, 6.759, 10.083], [1.303, 0.606, 6.583], [10.314, 9.224, 5.483], [8.455, 7.574, 12.068], [5.412, 8.695, 6.377], [7.575, 3.194, 5.624], [1.918, 6.801, 11.126], [5.111, 9.093, 11.939], [4.106, 3.714, 10.553], [7.1, 6.771, 11.682], [9.348, 2.124, 10.293], [9.647, 3.734, 9.927], [4.936, 7.294, 7.119], [7.363, 4.245, 13.702], [1.567, 2.1, 10.57], [6.409, 2.52, 7.926], [6.594, 1.3, 8.988], [6.242, 6.45, 7.566], [1.704, 3.34, 9.549], [8.523, 5.543, 8.546], [9.78, 8.286, 11.455], [10.264, 0.127, 6.367], [8.114, 1.379, 9.531], [2.992, 1.323, 10.519], [8.496, 0.486, 14.333], [7.166, 5.383, 12.506], [5.817, 7.608, 12.197], [9.132, 2.937, 6.031], [0.816, 5.0, 5.954], [6.099, 10.469, 8.177], [2.405, 8.212, 10.558], [6.217, 2.586, 6.301], [9.75, 4.507, 8.42], [1.072, 3.425, 17.383], [9.269, 3.171, 7.635], [0.504, 5.069, 7.552], [4.152, 6.164, 6.243], [0.719, 6.55, 5.39], [2.168, 6.291, 12.642], [3.755, 4.588, 6.474], [7.703, 7.531, 16.374], [2.544, 9.824, 8.548], [3.454, 4.271, 8.037], [0.274, 6.986, 11.195], [7.463, 6.754, 8.559], [4.345, 2.033, 12.625], [9.172, 1.872, 11.882], [3.888, 0.28, 6.554], [4.923, 3.544, 5.975], [3.435, 8.786, 9.456], [9.679, 10.195, 7.83], [0.319, 1.962, 14.915], [2.616, 2.496, 20.261], [-0.11, 2.488, 20.455], [4.02, 7.738, 20.751], [2.648, 0.739, 22.212], [7.9, 0.74, 22.212], [10.147, 0.757, 16.602], [1.713, 0.448, 13.139], [-0.116, 5.984, 20.46], [7.894, 4.239, 22.226], [3.369, 9.368, 16.468], [6.655, 2.506, 17.919], [5.951, 1.706, 15.458], [6.391, 5.105, 17.484], [9.267, 4.235, 20.751], [2.644, 4.236, 22.221], [0.209, 0.733, 22.27], [3.854, 2.477, 16.562], [2.607, 5.982, 20.264], [6.134, 10.269, 17.761], [7.857, 5.982, 20.265], [4.786, 6.277, 18.095], [7.867, 2.498, 20.265], [-0.109, 9.483, 20.452], [8.894, 4.406, 14.305], [1.291, 0.702, 17.749], [1.358, 2.487, 21.843], [7.897, 7.736, 22.216], [1.056, 8.115, 17.468], [5.455, 7.742, 22.281], [2.364, 9.363, 18.18], [6.692, 0.964, 13.77], [1.351, 2.709, 12.096], [3.454, 0.587, 14.821], [4.02, 4.239, 20.75], [6.609, 2.49, 21.848], [5.136, 9.487, 20.459], [6.436, 7.411, 18.556], [9.109, 7.675, 18.614], [8.979, 1.032, 18.624], [9.631, 5.801, 16.743], [3.966, 4.299, 18.485], [7.05, 2.789, 13.114], [0.205, 7.736, 22.276], [4.736, 0.411, 16.592], [5.46, 0.739, 22.273], [9.272, 7.734, 20.748], [5.453, 4.239, 22.28], [8.065, 5.983, 18.112], [4.026, 0.741, 20.747], [2.645, 7.735, 22.218], [6.604, 5.988, 21.851], [5.141, 2.491, 20.458], [5.662, 3.449, 16.533], [5.133, 5.99, 20.464], [10.006, 7.906, 16.337], [2.614, 9.486, 20.262], [10.212, 3.976, 16.075], [10.094, 0.787, 13.245], [5.854, 9.563, 15.141], [1.357, 9.483, 21.843], [3.72, 7.84, 18.686], [7.866, 9.486, 20.264], [2.613, 2.531, 18.141], [0.203, 4.234, 22.277], [9.277, 0.735, 20.746], [6.607, 9.487, 21.845], [3.723, 0.7, 18.514], [8.996, 9.631, 16.866], [1.353, 5.983, 21.847], [4.682, 6.852, 16.173], [7.544, 9.11, 18.216], [0.004, 7.202, 14.463], [8.925, 2.494, 16.716], [2.559, 2.224, 13.822], [2.41, 9.353, 14.426], [6.16, 7.582, 15.03], [6.295, 4.526, 14.903], [8.815, 4.056, 18.642], [3.864, 9.005, 12.93], [0.446, 9.778, 15.329], [6.21, 10.195, 12.314], [0.238, 5.588, 13.329], [1.169, 4.562, 14.756]]}, "run_times": ["melt and quench of 2 cells with the learned potential PET-MAD, 64 runs (156 atoms): 1,996 to 5,693 s each on 4 vCPUs (AMD EPYC, Intel Xeon).", "r²SCAN relaxation, 128 runs (156 atoms): 351 to 2,498 s each on 16 vCPUs (AMD EPYC, Intel Xeon).", "HSE06 single point, 4 runs (156 atoms): 860 to 1,402 s each on 16 vCPUs (AMD EPYC, Intel Xeon)."]}